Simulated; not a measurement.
{"formula": "SrMgGa3", "space_group": "I-4m2", "property": "optical response and colour of a metal", "method": {"name": "r²SCAN", "program": "dft", "known_error": "In our tests on 21 metals, its reflectance near 633 nm missed the measured one by 4 percentage points in the median, but by 19 to 28 in copper, TiN and AuAl₂, and in an earlier test by 38 in VN."}, "notes": ["The spectrum is that of independent particles, without local fields or spin–orbit coupling. The free electrons' damping isn't calculated, but taken as 0.1 eV. The transitions between bands are smeared by 0.1 eV, and their lifetimes, which would smooth peaks and dips, are left out.", "A reflectance is a flat surface's at normal incidence, and the colour is that of its mirror reflection in daylight. They and ε are means over polarisations. The film is free-standing and has that mean ε, and the sunlight is AM1.5G. The sphere is far smaller than the wavelength, and a value for a range is a mean over photon energy. The dip is the lowest clear local minimum from 390 to 750 nm, and its place is only rough.", "The lowest plasmon is taken as the first energy at which ε₁ rises through zero with an ε₂ under 2, or under 5 if that zero is sharp. The strongest peak of energy loss can lie far higher. Over 8 eV ε₁ often grazes zero, so the plasmon can be many eV wide, and another zero could have counted. Its energy hasn't been tested against measurement."], "structure": {"cell": {"a": 4.38, "c": 11.451}, "sites": [["Sr", "2a", 0, 0, 0], ["Mg", "2c", 0, 0.5, 0.25], ["Ga", "2d", 0, 0.5, 0.75], ["Ga", "4e", 0, 0, 0.3892]], "relaxed_in": "r²SCAN", "starting_structure": "a calculated one from the Open Quantum Materials Database"}, "values": {"unscreened_plasma_energy_of_free_electrons_eV": 4.5, "least_unscreened_plasma_energy_over_polarisations_eV": 3.49, "polarisation_of_plasmon_and_onset": "across c", "lowest_plasmon_eV": 12.53, "interband_onset_eV": null, "reflectance_percent": {"450 nm": 58, "550 nm": 58, "633 nm": 57, "650 nm": 56}, "permittivity_at_633_nm": {"ε1": 3.3, "ε2": 28}, "dip_in_reflectance": {"wavelength_nm": 410, "reflectance_percent": 54}, "interband_ε2": {"0.5 eV": 18, "0.75 eV": 21, "1 eV": 24, "1.25 eV": 24, "1.5 eV": 24, "2 eV": 27, "3 eV": 16, "5 eV": 5.0}, "colour_CIELAB": {"L*": 81, "a*": -1, "b*": 0, "C*": 1}, "sunlight_absorbed_by_an_opaque_piece_percent": 42, "daylight_through_a_10_nm_film_percent": 17, "width_of_hyperbolic_range_eV": 0.0, "absorption_of_a_small_sphere_in_water_um2_per_um3": {"400 to 700 nm": 13, "700 to 1350 nm": 5.5}, "mean_interband_ε2_from_800_to_2500_nm": 22}, "ground_state": {"method": "r²SCAN", "program": "dft", "energy_above_hull_meV_per_atom": 0, "magnetic_order": "none"}, "notes_on_the_results": {"notes": ["The free electrons' plasma energy is 4.50 eV (4.9 across c and 3.5 along c). The plasmon is given for light polarised across c, where the crystal conducts best. That polarisation's ε₁ first rises through zero at 1.12 eV, but with an ε₂ of 14 that is too damped to count as a plasmon. The lowest zero that is sharp, or has little loss, is the plasmon at 12.53 eV.", "Up to 8 eV, the mean ε₂ of the transitions between bands has a local peak of 27 at 2.0 eV. For light polarised across c, the ε₂ of the transitions between bands is already over 1 at 0.3 eV, the lowest energy that is looked at, so no onset is given. A clear window, in which it stays under 1 just above the plasmon, is looked for only where the plasmon lies under 5 eV.", "At 633 nm, by axis, ε is 7.7 + 25i across c and −5.4 + 32i along c. Depending on the polarisation, it reflects 54% across c and 64% along c, a contrast of 10 points.", "The absorption of a small sphere of it in water has no strong, clear peak between 0.5 and 5 eV, but rises to 93 μm² per μm³ by 5 eV. The sphere's plasmon needs ε₁ near −3.5 and a small ε₂.", "From 1.70 eV to 2.35 eV, ε₁ is negative for one polarisation and positive for another, and that is the widest of several such stretches. But to count as hyperbolic it has to be larger in size than ε₂ in both, and no such range is 0.05 eV wide. Within that stretch it comes nearest at 2.02 eV, where ε is 5.8 + 26i across c and −7.0 + 30i along c."]}, "run_times": {"this_property": ["r²SCAN single point with independent-particle optics (5 atoms, 576 k-points, 37 empty bands): 2.9 min on 4 vCPUs (AMD EPYC)."]}}